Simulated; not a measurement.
{"formula": "Sc6MnIr5", "space_group": "Cmmm", "property": "magnetic moments under pressure", "method": {"name": "r²SCAN, from cells of slightly less and more volume with the shape and atoms relaxed, at 0 K", "program": "dft", "known_error": "In our tests of r²SCAN on three strongly magnetic metals, the net moment's fall with pressure was within 12% of the measured one in two of them, but three times too small in YFe₂, and in 29 crystals whose d ln m/d ln V was 1 or more, another meta-GGA found no magnetic order in half, and typically differed by a factor of two in the rest."}, "notes": ["The values leave out spin–orbit coupling.", "The remaining notes are on the crystal's structure and ground state.", "r²SCAN can give a metal moments that are too large, or that the real one lacks, and can choose the wrong order."], "caution": "Some of these results are doubtful; see the notes after them.", "structure": {"cell": {"a": 4.557, "b": 13.693, "c": 6.523}, "sites": [["Sc", "4k", 0, 0, 0.2576], ["Sc", "8n", 0, 0.3299, 0.2517], ["Mn", "2b", 0.5, 0, 0], ["Ir", "2c", 0.5, 0, 0.5], ["Ir", "4i", 0, 0.1616, 0], ["Ir", "4j", 0, 0.1672, 0.5]], "relaxed_in": "r²SCAN", "starting_structure": "a calculated one from the Alexandria database"}, "values": {"log_moment_slope_with_log_volume": null, "hydrostatic_bulk_modulus_GPa": null}, "ground_state": {"method": "r²SCAN", "program": "dft", "energy_above_hull_meV_per_atom": 15, "magnetic_order": "ferromagnetic"}, "notes_on_the_results": {"notes": ["Under pressure the cell's shape doesn't follow smoothly, so the numbers that follow may be far off, and don't count as results. With 2% less and more volume (steps of 0.02 in ln V), and the shape and atoms relaxed, in the same magnetic order, the pressure changes by +3.27 and −3.00 GPa, which is a bulk modulus of 157 GPa. Each 1% of volume changes a by 0.35%, b by 0.36% and c by 0.29%. The integral of the spin density's size, which is 0.48 μB per atom, changes by −1.98% when squeezed and by +2.23% when stretched, so d ln m/d ln V is 1.05. The net moment changes by −0.025 and +0.016 μB per formula unit."]}, "run_times": {"this_property": ["r²SCAN relaxation in a fixed cell, 8 runs (12 atoms, 432 k-points, spin-polarised): from 42 s (1 step) to 82 s (3 steps) on 16 vCPUs (Intel Xeon), summing to 7.8 min."]}}